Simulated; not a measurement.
{"step": "Si–H + H on an anion → bare Si + H₂, in a cell of charge +1", "site": "a dangling bond on Si, backed by three O", "place": "6.1 Å into the amorphous SiO₂ from interface 1, strained Si₀.₇₅Ge₀.₂₅(110) under nitrided SiO₂", "stack": "nitrided SiO₂ on strained Si₀.₇₅Ge₀.₂₅(110)", "series": ["the step X–H + H on an anion → bare X + H₂, in a cell of charge +1 (X is the site's own atom), at the dangling bonds in a stack of nitrided SiO₂ on strained Si₀.₇₅Ge₀.₂₅(110)"], "model": "The clean cell has 235 atoms and is 10.9 × 11.5 Å in the plane. It repeats 19 Å of Si₀.₇₅Ge₀.₂₅ and 13 Å of amorphous SiO₂, with no vacuum. In the plane the Si₀.₇₅Ge₀.₂₅ has r²SCAN's lattice constant of Si (a = 5.444 Å). The alloy has its share of Ge in each plane, at random, but its atoms that bond to the film's anions are all Si, and so are those that bear H. Its band edges are those of a 16-atom cell, which in r²SCAN lay within 0.06 eV (about 10% of the gap) of the mean of six random 64-atom ones. The film is one small, fully bonded network of about 2.3 g/cm³, which stands in for the glass. It has five N atoms near interface 1 and three near interface 2, but its band edges and permittivity are taken as the pure oxide's. The channel's atoms with one, two and three bonds to O or N number 11, 0 and 0 at interface 1, and 10, 0 and 1 at interface 2. The cell has the bonds of a model of nitrided SiO₂ on Si(110). That is one of 48 networks that were annealed by switching bonds under a model of springs, with four H atoms on chosen sorts of site. The learned potential PET-MAD relaxed the lowest, and r²SCAN chose among eight for a low energy, a clean gap, a small field in the channel and a usual density. The cell was aged until 47 anneals and pushes with PET-MAD proposed nothing that r²SCAN put 0.01 eV lower. r²SCAN then relaxed its atoms and its period. A real interface has many local structures, and this is only one.", "method": "Plane-wave PAW DFT in our DFT code, with waves that fade out about a cutoff of 510 eV and end at 561, the one k-point (¼, ¼, ¼) and 0.01 eV of Gaussian smearing. A model of springs sketched routes for this step, with its possible partners and the sides from which they meet. A learned potential followed those, and proposed 4 routes. The meta-GGA r²SCAN took a single point at each one's top, and relaxed the ends of the lowest 1, with all atoms free in a fixed lattice. It ran a climbing-image nudged elastic band of five inner images on 1 of them. The screened hybrid HSE06 then relaxed that route's ends and band again. The values in the double range-separated hybrid HISS are single points on HSE06's structures. A charge's periodic images are removed by this study's own solution of Komsa and Pasquarello's model for layered dielectrics. A band edge is the bulk's in the same functional, lined up by the potential in its layer. Every functional's start, top and end were solved with a search for lower electronic states. This is one step at one site of one model, and another mechanism can be lower. The energies have no vibrations, tunnelling or temperature.", "known_errors": "Against 10 measured activation energies of H₂'s reaction with dangling bonds and of the H's loss, with zero-point terms, HSE06 was 0.35 eV off on average (16% of their size). That missed our marks, but beat predicting no change between like cases. The others' mean misses were: HISS 0.36 eV (17%), r²SCAN 0.39 eV (18%). At the Si and Ge of a channel, its barriers counted from H₂ in the gas were on average 0.33 eV too low (21%), and its energies to free an H atom 0.48 eV too high (18%). Some of the measured barriers count from H₂ dissolved in the oxide, which could move that first error by 0.1 eV (6%) either way. Those are all in Si, SiGe, SiC or SiO₂, and no other material's, passivant's or step's energy was checked. In 162 cases drawn at random, a wider search from another seed found a top over 0.1 eV lower in r²SCAN for 11, by up to 1.05 eV (65% of its barrier). In 124 cases, VASP's r²SCAN barrier on the same structures differed by 0.01 eV on average (0.9%). A site alone was relaxed once from the clean stack's structure, with no search for lower forms. ", "conventions": "The reaction energy is the end's less the start's. Each is this route's own local minimum, with the reactants or the products side by side, and their lowest form can lie well under it. Atoms keep their numbers in the clean stack, but for added ones and the site's own H, which follow those, and z runs across the layers. Each near atom is given in one periodic image, so a bond may cross the cell's edge. An IAO charge is an atom's charge in our DFT code's intrinsic atomic orbitals. This thin cell's gap is wider than the bulk's, so it can hold a carrier on atoms that it would leave in a thick layer.", "bonds_in_HSE06": {"broken": ["Si132–H236", "O203–H237"], "formed": ["H236–H237"]}, "barrier_eV": {"HSE06": 0.56, "HISS": 0.63, "r²SCAN": 0.47}, "reverse_barrier_eV": {"HSE06": 0.15, "HISS": 0.2, "r²SCAN": 0.15}, "reaction_energy_eV": {"HSE06": 0.4, "HISS": 0.43, "r²SCAN": 0.31}, "eV over the neutral dangling bond alone, H₂ in the gas and a hole at the valence edge of Si₀.₇₅Ge₀.₂₅": {"start": {"HSE06": -0.71, "HISS": -0.96, "r²SCAN": -0.32}, "top": {"HSE06": -0.16, "HISS": -0.34, "r²SCAN": 0.15}, "end": {"HSE06": -0.31, "HISS": -0.54, "r²SCAN": -0.01}}, "agreement_of_the_functionals": {"spread_of_the_barrier": "0.16 eV, or 29% of HSE06's barrier", "all_give_the_reaction_energy_one_sign": true}, "paths": {"HSE06": {"distance_along_it_angstrom": [0.0, 0.39, 0.74, 1.11, 1.54, 1.92, 2.31], "uncorrected_energy_eV": [0.0, 0.02, 0.2, 0.54, 0.45, 0.4, 0.38], "lengths_angstrom": {"Si132–H236": [1.5, 1.5, 1.53, 1.69, 1.84, 1.93, 1.99], "O203–H237": [0.98, 0.99, 1.06, 1.46, 1.84, 2.09, 2.33], "H236–H237": [1.65, 1.51, 1.23, 0.88, 0.79, 0.78, 0.77]}}, "r²SCAN": {"distance_along_it_angstrom": [0.0, 0.8, 1.22, 1.74, 2.47, 3.07, 3.68], "uncorrected_energy_eV": [0.0, 0.04, 0.03, 0.0, 0.45, 0.34, 0.29], "lengths_angstrom": {"Si132–H236": [1.5, 1.48, 1.49, 1.5, 1.69, 1.91, 2.02], "O203–H237": [0.99, 0.98, 0.98, 0.99, 1.47, 1.97, 2.34], "H236–H237": [1.64, 2.13, 1.82, 1.58, 0.88, 0.78, 0.77]}}}, "hydrogen's_vibrations_in_r²SCAN": {"moving_atoms_with_all_others_held": ["H236", "H237"], "harmonic_modes_per_cm": {"start": [478, 863, 914, 1237, 2068, 3175], "top": ["198i", 593, 997, 1133, 1522, 2520], "end": [326, 344, 382, 570, 917, 4066]}, "zero_point_energy_to_add_eV": {"barrier": {"H": -0.122, "D": -0.086}, "reverse_barrier": {"H": 0.01, "D": 0.007}, "reaction_energy": {"H": -0.132, "D": -0.093}}}, "rates": {"about": "Estimates as (kT/h) exp(−barrier/kT), with any zero-point term above, and with no entropy or tunnelling. They are for atoms that already lie as at that end, so the supply of a reactant isn't in them. A barrier under 0.15 eV has none, nor has a path with no top between its ends, or an end that is held or that lies over a dip. The isotope ratio is from the harmonic partition functions of the modes above. An error of 0.1 eV is a factor of 18 at 125 °C, and of 6 at 400 °C.", "forward at 125 °C": {"log10_per_second": {"HSE06": 7.4, "HISS": 6.5, "r²SCAN": 8.5}, "spread_in_decades": 2.0, "rate_over_that_with_D_for_every_moving_H": 3.1}, "forward at 400 °C": {"log10_per_second": {"HSE06": 9.9, "HISS": 9.3, "r²SCAN": 10.5}, "spread_in_decades": 1.2, "rate_over_that_with_D_for_every_moving_H": 2.1}, "reverse at 125 °C": {"log10_per_second": {"HSE06": 10.9, "HISS": 10.3, "r²SCAN": 10.9}, "spread_in_decades": 0.6, "rate_over_that_with_D_for_every_moving_H": 1.6}, "reverse at 400 °C": {"log10_per_second": {"HSE06": 11.9, "HISS": 11.6, "r²SCAN": 11.9}, "spread_in_decades": 0.3, "rate_over_that_with_D_for_every_moving_H": 1.7}}, "electrons_in_HSE06": {"gap of Si₀.₇₅Ge₀.₂₅, eV": 0.9, "start": {"iao_charges": {"H236": -0.22, "H237": 0.41, "Si132": 1.61, "O203": -0.75}}, "top": {"iao_charges": {"H236": -0.08, "H237": 0.23, "Si132": 1.78, "O203": -0.88}}, "end": {"iao_charges": {"H236": 0.07, "H237": 0.08, "Si132": 1.85, "O203": -0.94}}}, "ends_in_HSE06": {"start": [{"atom": "H236", "bonds_angstrom": {"Si132": 1.5}}, {"atom": "H237", "bonds_angstrom": {"O203": 0.983}}, {"atom": "Si132", "bonds_angstrom": {"H236": 1.5, "O235": 1.598, "O229": 1.607, "O198": 1.607}, "bond_angles_degrees": [106.2, 106.4, 109.0, 110.5, 110.6, 113.8]}, {"atom": "O203", "bonds_angstrom": {"H237": 0.983, "Si139": 1.708, "Si167": 1.76}, "bond_angles_degrees": [113.3, 115.9, 129.7]}], "end": [{"atom": "H236", "bonds_angstrom": {"H237": 0.77}}, {"atom": "H237", "bonds_angstrom": {"H236": 0.77}}, {"atom": "Si132", "bonds_angstrom": {"O229": 1.552, "O198": 1.557, "O235": 1.559}, "bond_angles_degrees": [117.5, 118.5, 120.7]}, {"atom": "O203", "bonds_angstrom": {"Si139": 1.618, "Si167": 1.627}, "bond_angles_degrees": [129.1]}]}, "near_atoms_in_HSE06_angstrom": {"start": {"H237": [0.55, -0.21, 0.11], "H236": [-1.03, 0.05, -0.29], "O203": [1.48, -0.29, 0.43], "Si132": [-0.93, 1.22, -1.22], "O198": [-0.05, 2.33, -0.45], "O229": [-0.12, 0.71, -2.51], "Si139": [1.62, -1.16, 1.89], "Si167": [2.73, 0.21, -0.7], "O184": [0.51, -0.48, 2.82], "O215": [2.17, -0.52, -1.99], "Si165": [1.4, 2.78, 0.07], "Si161": [0.87, -0.47, -3.0], "O179": [2.54, 1.81, -0.65], "O235": [-2.39, 1.79, -1.55], "O191": [1.34, -2.65, 1.41], "O186": [0.04, -1.85, -2.74], "O210": [1.48, 2.48, 1.65], "O171": [3.08, -0.81, 2.34], "O227": [4.12, -0.38, -0.2], "Si159": [-3.82, 2.01, -0.82], "O228": [-4.38, 0.56, -0.42], "O234": [-3.57, 2.75, 0.61], "O207": [-4.46, -1.66, 0.76], "O185": [-1.69, 2.35, -4.58]}, "top, those over 0.1 Å from the start": {"H237": [0.0, 0.0, 0.0], "H236": [-0.87, 0.06, -0.15], "O203": [1.39, -0.24, 0.37], "Si132": [-0.83, 1.33, -1.27], "Si139": [1.53, -1.07, 1.8], "Si167": [2.66, 0.17, -0.64], "O184": [0.42, -0.46, 2.77], "O235": [-2.36, 1.62, -1.44], "O171": [2.98, -0.75, 2.36]}, "end, those over 0.1 Å from the start": {"H237": [-0.79, 0.02, 0.01], "H236": [-1.53, -0.03, -0.22], "Si132": [-0.89, 1.45, -1.39], "O229": [-0.14, 0.62, -2.46], "Si139": [1.58, -1.07, 1.77]}}, "run_times": ["r²SCAN relaxation in our DFT code (235 atoms): 61 s on 16 vCPUs (AMD EPYC).", "r²SCAN single point with a search for lower states in our DFT code, 5 runs (234 to 236 atoms): 115 to 282 s each on 16 vCPUs (AMD EPYC, AMD EPYC 9755, Intel Xeon).", "sketches of the reaction's routes from a model of springs: 3 s on 2 vCPUs (Intel Xeon).", "searches for saddles and their ends with a learned potential, and not DFT (236 atoms): 32 s on one shared H100.", "r²SCAN single point in our DFT code, 4 runs (236 atoms): 53 to 166 s each on 16 vCPUs (AMD EPYC, AMD EPYC 9755, Intel Xeon).", "r²SCAN relaxation of a reaction's end in our DFT code, 3 runs (234 to 236 atoms): 65 to 211 s each on 16 vCPUs (AMD EPYC, Intel Xeon).", "r²SCAN elastic band in our DFT code (236 atoms): 3,127 s on 16 vCPUs (Intel Xeon).", "HSE06 relaxation in our DFT code (235 atoms): 268 s on 16 vCPUs (AMD EPYC).", "HSE06 single point with a search for lower states in our DFT code, 2 runs (234 to 235 atoms): 33 to 37 s each on one H200.", "HSE06 relaxation of a reaction's end in our DFT code, 2 runs (236 atoms): 240 to 443 s each on 16 vCPUs (AMD EPYC, AMD EPYC 9755).", "HSE06 elastic band in our DFT code (236 atoms): 1,635 s on 32 vCPUs (AMD EPYC).", "HSE06 single point with a search for lower states in our DFT code, 3 runs (236 atoms): 480 to 1,355 s each on 32 vCPUs (AMD EPYC, Intel Xeon).", "HSE06 relaxation of a reaction's end in our DFT code (234 atoms): 16 s on one H200.", "HISS single point with a search for lower states in our DFT code, 3 runs (236 atoms): 532 to 836 s each on 32 vCPUs (AMD EPYC, Intel Xeon).", "HISS single point with a search for lower states in our DFT code, 2 runs (234 to 235 atoms): 46 to 57 s each on one H200.", "r²SCAN displacements of hydrogen in our DFT code, 3 runs (236 atoms): 493 to 1,425 s each on 16 vCPUs (Intel Xeon, Intel Xeon 6975P-C)."]}